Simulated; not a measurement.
{"formula": "NbP", "space_group": "I4_1md", "property": "dilute substitutional solute", "of": {"solute": "Hf"}, "method": {"name": "r²SCAN supercell, relaxed in a fixed cell and corrected for its strain", "program": "dft", "known_error": "In pure non-magnetic metals, plain r²SCAN missed 22 measured heats of solution by 0.13 eV on average and up to 0.5, 32 changes of volume by 0.6 Å³ and up to 3.8, with transition metals' the worst, and 18 bindings with a vacancy by 0.07 eV and up to 0.2, and all three heats at saturation were 0.3 to 0.7 eV too high; no compound was checked."}, "notes": ["One atom of Hf took the place of one of Nb or P in a supercell of 48 atoms that repeats every 9.4 Å, and the atoms were relaxed in the fixed cell. Each of two unlike sites was calculated.", "No site between the atoms was calculated. Each relaxation kept its starting symmetry, so a lower form with less would have been missed. Zero-point motion and the entropy of vibrations are left out."], "caution": "Some of these results are doubtful; see the notes after them.", "structure": {"cell": {"a": 3.34, "c": 11.449}, "sites": [["Nb", "4a", 0, 0, 0], ["P", "4a", 0, 0, 0.4171]], "relaxed_in": "r²SCAN", "starting_structure": "a calculated one from the Materials Project"}, "values": {"replaces": "Nb", "heat_of_solution_from_its_element_eV": -2.22, "chemical_potential_of_the_replaced_atom_for_that_heat_from_its_element_eV": -2.11, "heat_of_solution_at_saturation_eV": 0.56, "change_of_volume_Å3_per_solute_atom": 4.0}, "ground_state": {"method": "r²SCAN", "program": "dft", "energy_above_hull_meV_per_atom": 0, "magnetic_order": "none"}, "notes_on_the_results": {"notes": ["Its heat of solution on Nb is −2.22 eV, counted from hcp Hf (space group P6_3/mmc), so dissolving it gives off heat. That is for the growth of the host that favours the solute most, with a chemical potential, counted from the element at 0 K, of −2.11 eV for Nb, in equilibrium with solid NbP₂ from the Materials Project. It would be 3.75 eV on P, in the growth that favours each. At saturation the heat on Nb is 0.56 eV, with chemical potentials, counted from the elements at 0 K, of −1.28 eV for Hf and −0.62 eV for Nb, in equilibrium with solid HfP from the Materials Project. The higher that is, the less dissolves.", "Relaxing moves the nearest atoms: 6 P by 0.04 Å outwards on average. By the cell's stress and the host's bulk modulus, each atom of Hf would swell the crystal by 4.0 Å³, or 25% of a mean atom's volume. No moment was put on the solute.", "Only the neutral solute was calculated. The host's bands only touch or overlap slightly, so the real crystal may have a gap, and a charged solute may then cost less.", "The remaining notes are on the crystal's structure and ground state.", "The ground state's bands, in r²SCAN, touch or overlap only slightly, and that functional can close a real gap."]}, "run_times": {"this_property": ["Choice of a supercell: 3 s on 16 vCPUs (AMD EPYC).", "r²SCAN single point, 7 runs: from 11 s (4 atoms, 2,304 k-points) to 1.8 min (48 atoms, 192 k-points) on 16 vCPUs (AMD EPYC), summing to 5.6 min.", "r²SCAN relaxation in a fixed cell, 4 runs (48 atoms, 3×3×3 k-mesh): from 26 s (4 steps) to 50 s (8 steps) on 16 vCPUs (AMD EPYC), summing to 2.5 min.", "Together these used 2.2 vCPU-hours.", "Its runs, timed or not, include those on the perfect crystal, but not any shared ones behind its elements' energies and its competing phases."]}}